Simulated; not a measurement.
{"formula": "C4H6N8O8", "space_group": "P2_1", "property": "effective masses", "method": {"name": "r²SCAN+rVV10 without spin–orbit coupling or phonons, as the bare bands' conductivity masses, averaged over each edge's carriers at 300 K", "program": "The DFT code and BoltzTraP2 26.3.1"}, "notes": ["A carrier's mass is the harmonic mean over directions.", "The distance to the next band is the least at one k-point, among the states within 0.1 eV of the edge.", "A density-of-states mass gives the effective density of states at 300 K, and can lie under the conductivity mass where a band isn't parabolic.", "Values are capped at 50 mₑ. A heavier mass is only rough, and the interpolation's noise can make it far too light.", "Coordinates of k are in the reciprocal axes of the conventional cell.", "The remaining notes are on the crystal's structure and ground state.", "In a crystal of molecules, the gap in r²SCAN+rVV10 was typically 35 to 45% narrower than by G₀W₀ in our tests."], "structure": {"cell": {"a": 8.512, "b": 6.987, "c": 8.381, "beta": 103.17}, "sites": [["C", "2a", 0.0286, 0, 0.2761], ["C", "2a", 0.1724, 0.2393, 0.7752], ["C", "2a", 0.2488, 0.421, 0.8664], ["C", "2a", 0.3815, 0.3391, 0.6444], ["H", "2a", 0.0569, 0.0931, 0.3833], ["H", "2a", 0.1308, 0.9942, 0.2181], ["H", "2a", 0.1589, 0.1217, 0.856], ["H", "2a", 0.2984, 0.4008, 0.9969], ["H", "2a", 0.3313, 0.4087, 0.5278], ["H", "2a", 0.5042, 0.2913, 0.6498], ["O", "2a", 0.0261, 0.2708, 0.0633], ["O", "2a", 0.0631, 0.5138, 0.3818], ["O", "2a", 0.2087, 0.6871, 0.086], ["O", "2a", 0.2349, 0.7509, 0.4387], ["O", "2a", 0.2842, 0.8847, 0.7734], ["O", "2a", 0.3802, 0.072, 0.2111], ["O", "2a", 0.4788, 0.9761, 0.6631], ["O", "2a", 0.4933, 0.1339, 0.0079], ["N", "2a", 0.0179, 0.3091, 0.6821], ["N", "2a", 0.1015, 0.6832, 0.3817], ["N", "2a", 0.1001, 0.6775, 0.9631], ["N", "2a", 0.1179, 0.5583, 0.8403], ["N", "2a", 0.2783, 0.1807, 0.6702], ["N", "2a", 0.3547, 0.0013, 0.7078], ["N", "2a", 0.3743, 0.4671, 0.781], ["N", "2a", 0.4907, 0.0612, 0.1406]], "relaxed_in": "r²SCAN+rVV10", "starting_structure": "a measured one from the Crystallography Open Database"}, "values": {"electron_mass_mₑ": 27, "electron_masses_by_direction_mₑ": {"along b": 15, "along a": 40, "normal to the ab plane": "over 50"}, "electron_density_of_states_mass_mₑ": 19, "effective_density_of_conduction_states_at_300_K_per_cm3": 2e+21, "conduction_bottom_at": "near k = (0.5, 0.2, 0)", "distance_to_the_next_conduction_band_eV": 0.0, "hole_mass_mₑ": 7.1, "hole_masses_by_direction_mₑ": {"along b": 3.4, "at 9° from [101]": 11, "at 9° from [10−1]": 30}, "hole_density_of_states_mass_mₑ": 8.4, "effective_density_of_valence_states_at_300_K_per_cm3": 6.1e+20, "valence_top_at": "zone-boundary point k = (0.5, 0, 0)", "distance_to_the_next_valence_band_eV": 0.01}, "ground_state": {"method": "r²SCAN+rVV10", "program": "dft", "energy_above_hull_meV_per_atom": 721, "magnetic_order": "none"}, "notes_on_the_results": {"notes": ["The conduction band comes within 0.02 eV of its bottom at the zone-boundary point k = (0.5, 0, 0) too.", "Electrons, whose edge lies at a point near k = (0.5, 0.2, 0): 14.9 mₑ along b, 40.5 along a and 57 normal to the ab plane, with a harmonic mean of 27.4. Their band comes within 0.02 eV of that edge at the zone-boundary point k = (0.5, 0, 0), where the gap counts as direct. Their density-of-states mass, with all bands and valleys, is 18.6 mₑ. At the edge's own wavevector, the next band lies 0.14 eV higher. Among the states within 0.1 eV of the edge, that vertical distance falls to zero.", "The remaining notes are on the crystal's structure and ground state.", "Its volume ends 8% smaller and its cell's c ends 7% shorter than in the measured structure from which it began. The calculation leaves out thermal and zero-point expansion."], "on_the_method": {"known_error": "We have no test on crystals of molecules or on bands as narrow as its electrons' and holes', whose masses depend strongly on the functional, and whose real carriers often hop as small polarons."}}, "run_times": {"this_property": ["r²SCAN+rVV10 single point with band energies, 6 runs (52 atoms, 24 k-points): from 8 s (bands at 1 k-point) to 1.9 min (bands at 320 k-points) on 16 vCPUs, summing to 4.6 min.", "BoltzTraP2, band interpolation and Boltzmann transport (52 atoms, 13 bands, 278 irreducible k-points): 5 s on 4 vCPUs (AMD EPYC).", "Together these used 74 vCPU-minutes."]}}